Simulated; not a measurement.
{"formula": "PbCdF6", "space_group": "P-31c", "property": "band gap", "method": {"name": "HSE06, without phonons or spin–orbit coupling, but for the values that name the coupling", "program": "dft"}, "notes": ["The change that spin–orbit coupling makes to the gap is from HSE06 made self-consistent with it."], "structure": {"cell": {"a": 5.277, "c": 10.286}, "sites": [["Pb", "2c", "1/3", "2/3", 0.25], ["Cd", "2b", 0, 0, 0], ["F", "12i", 0.0201, 0.3452, 0.1306]], "relaxed_in": "r²SCAN", "starting_structure": "a calculated one from the Alexandria database"}, "values": {"band_gap_eV": 4.3, "gap_type": "direct", "valence_top_at": "Γ", "conduction_bottom_at": "Γ", "least_direct_gap_eV": 4.3, "band_gap_with_spin_orbit_eV": 4.3, "least_direct_gap_with_spin_orbit_eV": 4.3}, "ground_state": {"method": "r²SCAN", "program": "dft", "energy_above_hull_meV_per_atom": 0, "band_gap_eV": 3.07, "band_gap_with_spin_orbit_eV": 3.07, "magnetic_order": "none"}, "notes_on_the_results": {"on_the_method": {"known_error": "In our tests on ten ionic halides to which it gave 4 to 6 eV, HSE06 was 1.1 to 2.6 eV narrower than the measured band gap."}}, "run_times": {"this_property": ["HSE06 single point with band energies (16 atoms, 32 k-points, bands at 2 k-points): 29 s on 16 vCPUs (Intel Xeon).", "HSE06 single point (16 atoms, 32 k-points): 16 s on 16 vCPUs (Intel Xeon).", "HSE06+SOC single point (16 atoms, 32 k-points): 2.1 min on 16 vCPUs (Intel Xeon).", "Together these used 45 vCPU-minutes."]}}